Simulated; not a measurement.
{"formula": "CuGaSe2", "space_group": "I-42d", "property": "point defect", "of": {"defect": "interstitial Se"}, "method": {"name": "HSE06 supercell at one k-point, with the atoms relaxed from where r²SCAN left them after a search in PBEsol, and corrected for its size, with r²SCAN's changes of energy in a larger supercell of 128 atoms", "program": "VASP 6.6.1, with our DFT code for the band gap and the permittivities, and pydefect 0.10.1 for the correction", "known_error": "This sort of defect wasn't checked systematically, but donors' levels deeper than 0.1 eV were 0.3 eV from measured ones on average, and anion vacancies' 0.5 eV; those tests had no larger supercell and no relaxation in the hybrid."}, "notes": ["Charges from +2 to −2 were calculated, in a supercell of 48 atoms whose images lie 10.5 Å apart. There, at one mean-value k-point, away from Γ, VASP relaxed 26 defect structures with PBEsol, and then, with r²SCAN, the best at each charge that the defect held. A relaxation stops, often at its first step in the second functional, once it is predicted to gain under 4 meV more in the first or 8 meV in the second, and that gain is counted. One that runs out of steps may have up to 50 meV left. The size correction (after Kumagai and Oba) uses a static permittivity of 11.7 to 12.5 by axis.", "Each charge's spin was chosen in PBEsol, at a k-point that splits degenerate levels, so a higher one may be the true one. Only its likeliest places were calculated, so a lower one may have been missed. Only the nearest neighbours are listed, so longer bonds may be left out.", "The remaining notes are on the crystal's structure and ground state.", "r²SCAN puts Cu's and Ag's filled d levels too high, so such a compound's gap is typically 0.6 to 1.1 eV too narrow, and can close."], "caution": "Some of these results are doubtful; see the notes after them.", "structure": {"cell": {"a": 5.608, "c": 11.099}, "sites": [["Cu", "4a", 0, 0, 0], ["Ga", "4b", 0, 0, 0.5], ["Se", "8d", 0.2464, 0.25, 0.125]], "relaxed_in": "r²SCAN", "starting_structure": "a measured one from the Crystallography Open Database"}, "values": {"host_band_gap_eV": 1.42, "stable_charges": [1, 0], "transition_levels": [{"charges": "+1/0", "above_valence_band_eV": 0.09, "below_conduction_band_eV": 1.33}]}, "ground_state": {"method": "r²SCAN", "program": "our DFT code", "energy_above_hull_meV_per_atom": 0, "magnetic_order": "none"}, "notes_on_the_results": {"notes": ["VASP then relaxed the perfect cell and five of the defect's structures in HSE06, on the same lattice. The perfect cell's atoms moved by up to 0.03 Å, which gained 0.07 eV, and the defect's structures were given the same moves beforehand. The valence-band top is the perfect cell's highest level, moved by r²SCAN's step from its k-point to the true top. The gap of 1.42 eV is HSE06's by our DFT code on r²SCAN's structure, plus the 0.07 eV by which relaxing widened it at the cell's k-point.", "With r²SCAN, VASP also relaxed the states that are stable or nearly so in a larger supercell, of 128 atoms whose images lie 15.8 Å apart, and corrected them likewise. That changed their energies by +0.23 eV at +1, +0.11 eV at 0, +0.29 eV at −1 and +0.32 eV at −2. HSE06 wasn't run in that cell, and its energies at those charges are given the same changes. A still larger cell might move a level by up to as much again, either way.", "As the Fermi level rises through the gap, the defect's charge goes from +1 to 0. (+1/0) lies 0.09 eV above the valence-band top and 1.33 eV below the conduction-band bottom. No negative state was found to be stable in the gap.", "Counting from the valence-band top, the study from r²SCAN's energies, in HSE06's gap of 1.35 eV on r²SCAN's structure, has (+1/0) at 0.30 eV.", "At a charge of 0, it has 1 Ga at 2.30 Å and 1 Se at 2.35 Å, and one Se atom has moved 0.9 Å away from it. At a charge of +1, with one unpaired electron and 69% of the atoms' spin on one Cu and two Se, it has 1 Se at 2.33 Å, 1 Ga at 2.36 Å and 1 Cu at 2.49 Å, and one Se atom has moved 1.0 Å away from it.", "At a charge of +2 it can rearrange, but the best such structure that was found misses being stable by 0.18 eV where it comes nearest: it has 1 Se at 2.29 Å and 2 Cu at 2.39 to 2.44 Å, and one Se atom has moved 0.8 Å away from it.", "The defect's own relaxation in HSE06 gained 1.06 eV at +2, 0.04 eV at +1, 0.04 eV at 0, 0.03 eV at −1 and 0.03 eV at −2.", "The level (+1/0) lies so near the valence-band top that the charge +1 may not be stable."]}, "run_times": {"this_property": ["Our DFT code, r²SCAN single point (8 atoms, 75 k-points): 12 s on 4 vCPUs (Intel Xeon).", "Our DFT code, HSE06 single point with band energies (8 atoms, 5×5×5 k-mesh, bands at 1 k-point): 2.5 min on 16 vCPUs (Intel Xeon).", "Our DFT code, r²SCAN single point with band energies (8 atoms, 5×5×5 k-mesh, bands at 4 k-points): 17 s on 4 vCPUs (Intel Xeon).", "Our DFT code, r²SCAN DFPT Γ-point phonons, permittivity and Born charges with their ground state (8 atoms, 245 k-points, 245-point k-mesh for the density and further k-points of its own for the field's response): 2.4 min on 16 vCPUs (Intel Xeon).", "pydefect, finite-size charge corrections, 29 runs: 1 to 3 s each on 4 vCPUs, summing to 60 s.", "Its runs, timed or not, include those on the perfect crystal, and the semilocal search for the defect's structures."]}}